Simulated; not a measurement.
{"formula": "LaY2Mg6", "space_group": "P6/mmm", "property": "Bader charges", "method": {"name": "r²SCAN, with Bader's analysis of the density", "program": "our DFT code", "known_error": "In our tests on over 100 crystals, our DFT code's and VASP's mean charges of an element differed by 0.01 e in the median, and by about 0.3 e at most, in perchlorates, where our DFT code's match a calculation with all the electrons."}, "notes": ["A Bader charge is not an oxidation state: in a salt it's usually smaller, and in an alloy it also counts how the atoms share the space.", "Our own script averages the atoms' charges, and gives any maximum of the density on a bond between two like atoms of a non-metal or metalloid to those atoms.", "Electrons between the atoms, as in an electride, count as an atom's unless the density has a maximum there."], "caution": "Some of these results are doubtful; see the notes after them.", "values": {"mean_charges_e": {"La": 0.42, "Y": 0.82, "Mg": null}, "mean_basin_volumes_Å3": {"La": 32.5, "Y": 25.2, "Mg": 22.8}, "electrons_outside_the_atoms_per_formula_unit": null}, "structure": {"cell": {"a": 9.124, "c": 3.381}, "sites": [["La", "1a", 0, 0, 0], ["Y", "2c", "1/3", "2/3", 0], ["Mg", "6k", 0.3383, 0, 0.5]], "relaxed_in": "r²SCAN", "starting_structure": "a calculated one from the Alexandria database"}, "ground_state": {"method": "r²SCAN", "program": "our DFT code", "energy_above_hull_meV_per_atom": 41, "magnetic_order": "none"}, "notes_on_the_results": {"notes": ["The density has maxima away from the nuclei, whose 2.34 electrons per formula unit belong to no atom.", "Some are so faint that a small change of the density could remove them. Mg has +0.05 e with them and about −0.34 without, so its charge is not settled.", "The basins leave out 10% of the cell, where the density is under 0.001 electrons per bohr³ or belongs to no atom."]}, "run_times": {"this_property": ["Our DFT code, r²SCAN single point with Bader charges (9 atoms, 540 k-points): 29 s on 4 vCPUs (AMD EPYC)."]}}